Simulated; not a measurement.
{"formula": "Ge7Si9", "space_group": "P1", "property": "orbital make-up of the electronic states", "method": {"name": "r²SCAN, with Löwdin's projections of the states", "program": "our DFT code", "known_error": "In our tests on 61 crystals, our DFT code and VASP agreed within 0.05 eV on a centre and 1 point on a share nine times in ten, but another choice of orbitals often changes a share by 10 to 60% of itself, and typically moves a centre by 0.1 eV, or by 0.3 for an early metal's d and 0.7 for a metal's p."}, "notes": ["Our DFT code projects the states on free atoms' orbitals, made orthogonal by Löwdin's method, and our own script averages over energy, so counts and shares are approximate.", "A shell's centre is the mean energy of the middle 80% of its filled states, over all its element's atoms, and its marks are the means around their 10% and 90% points. Its count includes its share of the bonds, so a formally empty shell has one too.", "Energies are from the valence-band top, and states are counted down to −17 eV. A shell may have gaps between its marks, so its centre is a mean and needn't be a level. Weight in a distant band can pull a mark far out, and the centre too.", "The shares of the highest filled and the lowest empty state are means over any states that are degenerate with them. Those within 0.3 eV can differ, since a flatter band nearby can outweigh that state.", "The rest of the states lies in shells that aren't named, such as most elements' outer s, or in no orbital, as between the atoms."], "structure": {"cell": {"a": 5.534, "b": 7.828, "c": 15.657, "alpha": 90, "beta": 90.01, "gamma": 90}, "sites": [["Ge", "1a", 0, 0, 0], ["Ge", "1a", 0.0008, 0.4954, 0], ["Ge", "1a", 0.0038, 0.9988, 0.4995], ["Ge", "1a", 0.0081, 0.4955, 0.7524], ["Ge", "1a", 0.2552, 0.0024, 0.1283], ["Ge", "1a", 0.2546, 0.493, 0.1284], ["Ge", "1a", 0.2577, 0.4944, 0.6245], ["Ge", "1a", 0.5009, 0.7491, 0.8777], ["Ge", "1a", 0.506, 0.7523, 0.6238], ["Ge", "1a", 0.5087, 0.7475, 0.1265], ["Ge", "1a", 0.7495, 0.2432, 0.7512], ["Ge", "1a", 0.7615, 0.7475, 0.2543], ["Ge", "1a", 0.7608, 0.7522, 0.7512], ["Ge", "1a", 0.9979, 0.4968, 0.4981], ["Si", "1a", 0.0063, 0.0016, 0.2539], ["Si", "1a", 0.0068, 0.4938, 0.2538], ["Si", "1a", 0.0131, 1.0001, 0.7509], ["Si", "1a", 0.2525, 0.0011, 0.6259], ["Si", "1a", 0.2526, 0.0014, 0.8754], ["Si", "1a", 0.2579, 0.4942, 0.8767], ["Si", "1a", 0.2584, 0.4962, 0.375], ["Si", "1a", 0.259, 0.9993, 0.375], ["Si", "1a", 0.4992, 0.748, 0.3766], ["Si", "1a", 0.5001, 0.2464, 0.8777], ["Si", "1a", 0.5043, 0.2475, 0.3753], ["Si", "1a", 0.505, 0.2435, 0.6236], ["Si", "1a", 0.5134, 0.2479, 0.1279], ["Si", "1a", 0.7453, 0.2475, 0.0013], ["Si", "1a", 0.7474, 0.2462, 0.4994], ["Si", "1a", 0.751, 0.7492, 0.498], ["Si", "1a", 0.7573, 0.2479, 0.2528], ["Si", "1a", 0.7553, 0.7478, 0.0013]], "relaxed_in": "r²SCAN", "starting_structure": "a calculated one from the Open Quantum Materials Database"}, "values": {"filled_shells": {"Ge 4s": {"electrons_per_atom": 1.3, "centre_eV": -9.33, "lower_mark_eV": -11.9, "upper_mark_eV": -5.1}, "Ge 4p": {"electrons_per_atom": 2.8, "centre_eV": -3.66, "lower_mark_eV": -8.9, "upper_mark_eV": -1.3}, "Si 3p": {"electrons_per_atom": 2.7, "centre_eV": -3.86, "lower_mark_eV": -8.9, "upper_mark_eV": -1.5}}, "shares_within_0.3_eV_of_the_valence_band_top_percent": {"Ge 4p": 50, "Si 3p": 47, "the rest": 3}, "shares_within_0.3_eV_of_the_conduction_band_bottom_percent": {"Si 3p": 36, "Ge 4p": 22, "Ge 4s": 16, "the rest": 25}, "shares_of_the_highest_filled_state_percent": {"Ge 4p": 52, "Si 3p": 44, "the rest": 3}, "shares_of_the_lowest_empty_state_percent": {"Si 3p": 35, "Ge 4p": 25, "Ge 4s": 17, "the rest": 23}}, "ground_state": {"method": "r²SCAN", "program": "our DFT code", "energy_above_hull_meV_per_atom": 8, "magnetic_order": "none"}, "notes_on_the_results": {"notes": ["The remaining notes are on the crystal's structure and ground state.", "At its size, the gap in r²SCAN is typically 20 to 40% too narrow, by our tests, and can be under half the real one."]}, "run_times": {"this_property": ["Our DFT code, r²SCAN single point with density of states (32 atoms, 72 k-points, 280-point k-mesh for the density of states): 4.3 min on 16 vCPUs (AMD EPYC)."]}}